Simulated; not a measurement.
{"formula": "Ag2GeSbS4", "space_group": "Pmn2_1", "property": "electric field gradients and quadrupole couplings", "method": {"name": "r²SCAN", "program": "dft", "known_error": "In our tests on 74 crystals, 83 quadrupole couplings of various elements lay typically 10% from the measured ones, and within 25% four times in five, though small ones can be far off."}, "notes": ["The gradients are for atoms at rest. Vzz is the tensor's principal value of largest size. A coupling is the size of eQVzz/h, for the isotope's tabulated quadrupole moment Q (Stone, IAEA, INDC(NDS)-0833, 2021). A site's number counts its element's sites in the structure's order.", "Spin–orbit coupling is left out, which can move the gradients at and beside Sb. In our tests it moved some heavy elements' by next to nothing, and Bi's in Bi₂Se₃ by over half."], "caution": "Some of these results are doubtful; see the notes after them.", "structure": {"cell": {"a": 8.938, "b": 6.484, "c": 6.566}, "sites": [["Ag", "4b", 0.2372, 0.1519, 0], ["Ge", "2a", 0, 0.3597, 0.5165], ["Sb", "2a", 0, 0.6922, 0.9718], ["S", "2a", 0, 0.3211, 0.8649], ["S", "2a", 0, 0.6953, 0.4637], ["S", "4b", 0.209, 0.2172, 0.391]], "relaxed_in": "r²SCAN", "starting_structure": "a calculated one from the Alexandria database"}, "values": {"sites": {"Ag": {"Vzz_1e21_V_per_m2": -3.45, "asymmetry": 0.98}, "Ge": {"Vzz_1e21_V_per_m2": 4.53, "asymmetry": 0.93, "isotope": "73Ge", "quadrupole_coupling_size_MHz": 21.5, "highest_NQR_line_MHz": 3.31}, "Sb": {"Vzz_1e21_V_per_m2": -43.2, "asymmetry": 0.43, "Vzz_axis": "at 82° to its shortest bond (to S)", "isotope": "121Sb", "quadrupole_coupling_size_MHz": 568, "highest_NQR_line_MHz": 165}, "S1": {"Vzz_1e21_V_per_m2": -10.0, "asymmetry": 0.75, "isotope": "33S", "quadrupole_coupling_size_MHz": 16.8, "highest_NQR_line_MHz": 9.16}, "S2": {"Vzz_1e21_V_per_m2": 10.3, "asymmetry": 0.28, "isotope": "33S", "quadrupole_coupling_size_MHz": 17.4, "highest_NQR_line_MHz": 8.79}, "S3": {"Vzz_1e21_V_per_m2": 13.5, "asymmetry": 0.3, "isotope": "33S", "quadrupole_coupling_size_MHz": 22.7, "highest_NQR_line_MHz": 11.5}}}, "ground_state": {"method": "r²SCAN", "program": "dft", "energy_above_hull_meV_per_atom": 118, "magnetic_order": "none"}, "notes_on_the_results": {"notes": ["By Löwdin's projections, Sb's p orbital along the axis of Vzz holds 1.17 electrons, and the two across it 0.72 each on average. These counts move charge from anions to cations, so they compare only between sites with like neighbours, and to about 0.03 electron. In our tests such counts followed large changes of a gradient, but not always those of about 10%.", "At Ag, Ge, S1, S2 and S3, a coarser mesh of k-points may change the gradient by up to a quarter, or by 0.04 × 10²¹ V/m² where it is small.", "Where the asymmetry is near 1, Vzz's sign and axis say little.", "The remaining notes are on the crystal's structure and ground state.", "The crystal's relaxation moved far from the starting structure.", "Started from a learned potential's guess instead, DFT relaxes the crystal into another form, with space group Pmn2_1 and 22.67 Å³ per atom, which is 26 meV per atom lower, and which the energy above the hull doesn't count."]}, "run_times": {"this_property": ["r²SCAN single point with electric field gradients, 2 runs (16 atoms): 27 s (240 k-points) and 38 s (490 k-points) on 16 vCPUs (AMD EPYC).", "r²SCAN single point (16 atoms, 240 k-points): 35 s on 16 vCPUs (AMD EPYC).", "Together these used 27 vCPU-minutes."]}}